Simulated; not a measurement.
{"formula": "AgGa5Se4S4", "space_group": "P-42m", "property": "dielectric response", "method": {"name": "r²SCAN perturbation theory, at 0 K", "program": "dft", "known_error": "In our tests against measurements, in r²SCAN, electronic permittivities over 5, in transition metals' compounds, were typically 16% too high (12 crystals), and static ones under 20 in those compounds were 13% off (10, mostly measured at room temperature)."}, "notes": ["In our tests on crystals that have gaps under 1.5 eV and no Pb or Bi, the electronic permittivity was up to 40% off.", "The indices and the reflectance, at normal incidence, hold well below the gap and above the vibrations, and the polarisability is by Clausius and Mossotti's relation. A single permittivity is a mean over directions, and the single index and the reflectance follow from the mean electronic permittivity. The principal indices are listed lowest first, and the birefringence is their spread.", "Tensors have x along a and y in the plane of a and b, and a Born tensor is that of the atom at its site's listed position, with a row for each direction of the field. An element's sites are numbered in the structure's order.", "The listed frequencies are harmonic, at Γ and transverse, with each degenerate set given once. Stability away from Γ wasn't calculated.", "The static permittivity is for a cell that keeps its shape, so it leaves out any part from a piezoelectric strain.", "The remaining notes are on the crystal's structure and ground state.", "r²SCAN puts Cu's and Ag's filled d levels too high, so such a compound's gap is typically 0.6 to 1.1 eV too narrow, and can close."], "caution": "Some of these results are doubtful; see the notes after them.", "structure": {"cell": {"a": 5.365, "c": 11.431}, "sites": [["Ag", "1a", 0, 0, 0], ["Ga", "1b", 0.5, 0.5, 0.5], ["Ga", "4m", 0, 0.5, 0.2694], ["Se", "4n", 0.2672, 0.2672, 0.146], ["S", "4n", 0.243, 0.243, 0.606]], "relaxed_in": "r²SCAN", "starting_structure": "a calculated one, made by putting other elements into a structure from the Materials Project or the Crystallography Open Database and relaxing it with the learned potential PET-OMat"}, "values": {"static_permittivity": 9.6, "electronic_permittivity": 6.28, "ionic_permittivity": 3.32, "refractive_index": 2.51, "principal_refractive_indices": [2.498, 2.51, 2.51], "birefringence": 0.011, "reflectance_below_the_gap": 0.184, "electronic_polarisability_Å3_per_formula_unit": 50.1, "static_permittivity_tensor": [[10.0, 0, 0], [0, 10.0, 0], [0, 0, 8.75]], "electronic_permittivity_tensor": [[6.3, 0, 0], [0, 6.3, 0], [0, 0, 6.24]], "born_charges_e": [{"site": "Ag", "mean": 1.07, "tensor": [[0.88, 0, 0], [0, 0.88, 0], [0, 0, 1.44]]}, {"site": "Ga1", "mean": 2.66, "tensor": [[2.37, 0, 0], [0, 2.37, 0], [0, 0, 3.24]]}, {"site": "Ga2", "mean": 2.62, "tensor": [[3.07, 0.4, 0], [-0.54, 2.73, 0], [0, 0, 2.06]]}, {"site": "Se", "mean": -1.49, "tensor": [[-1.63, 0.8, -0.26], [0.8, -1.63, -0.26], [0.11, 0.11, -1.22]]}, {"site": "S", "mean": -2.06, "tensor": [[-2.09, 0.53, 0.36], [0.53, -2.09, 0.36], [0.41, 0.41, -2.01]]}], "infrared_active_frequencies_cm-1": [41, 63, 71, 93, 109, 138, 149, 152, 166, 227, 254, 259, 262, 284, 291, 336, 343], "permittivity_that_each_adds": [0.03, 0.14, 0.23, 0.18, 0.03, 0.15, 0.33, 0.14, 0.02, 0.0, 0.01, 0.11, 0.98, 0.33, 0.16, 0.17, 0.28], "other_optical_frequencies_cm-1": [81, 89, 96, 148, 237, 243, 246, 281, 286, 317, 361], "highest_polar_longitudinal_frequency_cm-1": 369}, "ground_state": {"method": "r²SCAN", "program": "dft", "energy_above_hull_meV_per_atom": 13, "magnetic_order": "none"}, "notes_on_the_results": {"notes": ["The k-mesh may be coarse for the vibrations. It wasn't refined further, since a small error in their forces would change the static permittivity by under 4%.", "The least direct gap is only 1.24 eV in r²SCAN, whose gaps are usually too narrow, so the electronic permittivity and the figures that grow with it may be too large. In our tests r²SCAN's ε∞ was 7% above measurement in GaAs, but 29% in Cu₂O, whose band edge has d states.", "Of the 3.32 that the ions add to the mean permittivity, 0.98 comes from the vibration at 262 cm⁻¹ (kinetic energy 40% Ga, 35% S and 25% Se), 0.33 from that at 149 cm⁻¹ (62% Se, 22% Ag and 15% Ga) and 0.33 from that at 284 cm⁻¹ (61% S and 37% Ga). The lowest vibration that adds 0.1 or more is at 63 cm⁻¹ (62% Ga, 17% Se and 11% S), and adds 0.14. The polar vibrations' mean frequency, weighted by what each adds and taken over inverse squares, is 143 cm⁻¹. That leaves out those under 63 cm⁻¹, which together add only 0.03.", "The lowest optical vibration's kinetic energy is 47% Ag, 33% Se and 17% Ga, and the highest one's 76% S and 22% Ga."]}, "run_times": {"this_property": ["r²SCAN DFPT Γ-point phonons, permittivity and Born charges with their ground state (14 atoms, 64 k-points, further k-points of its own for the field's response): 54 s on 16 vCPUs (AMD EPYC)."]}}